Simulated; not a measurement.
{"formula": "Ba3Ge4P6", "space_group": "P2_1/m", "property": "spin–orbit splittings at the band edges", "method": {"name": "r²SCAN with spin–orbit coupling", "program": "dft", "known_error": "In our tests on 11 semiconductors with no atom heavier than tellurium, r²SCAN's split-off energies were typically 5% under the measured ones (in Carrier and Wei, arXiv:cond-mat/0403409), while its gaps are usually too narrow, and its spin splittings have had only one test against measurement (Sakano et al., arXiv:1205.3005)."}, "notes": ["The bands, and so the gap, were made self-consistent with spin–orbit coupling, with no atom moved.", "The crystal has an inversion, which with time reversal keeps every level twofold, so no band's spins are split.", "Coordinates of k are in the reciprocal axes of the conventional cell."], "caution": "The crystal's structure or ground state is in some doubt; see the notes after the results.", "structure": {"cell": {"a": 7.689, "b": 7.358, "c": 11.734, "beta": 99.46}, "sites": [["Ba", "2e", 0.0029, 0.25, 0.0135], ["Ba", "2e", 0.4131, 0.25, 0.6491], ["Ba", "2e", 0.9072, 0.25, 0.6364], ["Ge", "2e", 0.3203, 0.25, 0.301], ["Ge", "2e", 0.8303, 0.25, 0.3018], ["Ge", "4f", 0.4763, 0.5745, 0.9063], ["P", "2e", 0.1068, 0.25, 0.4228], ["P", "2e", 0.6035, 0.25, 0.4187], ["P", "4f", 0.197, 0.007, 0.816], ["P", "4f", 0.2888, 0.5067, 0.1832]], "relaxed_in": "r²SCAN+rVV10", "starting_structure": "a guess, made by putting other elements into another crystal's structure, and relaxing or resizing it with learned potentials"}, "values": {"r²SCAN_gap_without_the_coupling_eV": 0.74, "r²SCAN_gap_with_the_coupling_eV": 0.74, "valence_top_at": "zone-boundary point k = (0, 0, 0.5)", "conduction_bottom_at": "zone-boundary point k = (0, 0, 0.5)", "valence_spin_splitting_meV": 0, "valence_spin_splitting_coefficient_α_eV_Å": 0, "conduction_spin_splitting_meV": 0, "conduction_spin_splitting_coefficient_α_eV_Å": 0}, "ground_state": {"method": "r²SCAN+rVV10", "program": "dft", "energy_above_hull_meV_per_atom": 13, "magnetic_order": "none"}, "notes_on_the_results": {"notes": ["Without the coupling, neither edge is a threefold level that lies clear of the other bands, so no split-off energy is given.", "The remaining notes are on the crystal's structure and ground state.", "At its size, the gap in r²SCAN+rVV10 is typically 20 to 40% too narrow, by our tests, and can be under half the real one."]}, "run_times": {"this_property": ["r²SCAN single point (26 atoms, 18 k-points): 18 s on 4 vCPUs (AMD EPYC).", "r²SCAN single point (26 atoms, 60 k-points): 18 s on 16 vCPUs (AMD EPYC).", "r²SCAN single point with band energies, 2 runs (26 atoms, 36 k-points): 15 s (bands at 24 k-points) and 37 s (bands at 96 k-points) on 16 vCPUs (AMD EPYC).", "r²SCAN+SOC single point with band energies (26 atoms, 24 k-points, with a search for the band edges over many further k-points): 44 s on 16 vCPUs (AMD EPYC).", "Together these used 32 vCPU-minutes."]}}